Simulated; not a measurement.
{"formula": "Sr14Nb6O29", "space_group": "P1", "property": "point defect", "of": {"defect": "Sr vacancy", "site": ["Sr", "1a", 0.6158, 0.8836, 0.2366]}, "method": {"name": "HSE06 supercell at one k-point, with the atoms held where r²SCAN left them after a search in PBEsol, and corrected for its size", "program": "VASP 6.6.1, with our DFT code for the band gap and the permittivities, and pydefect 0.10.1 for the correction", "known_error": "This sort of defect wasn't checked systematically, but donors' levels deeper than 0.1 eV were 0.3 eV from measured ones on average, and anion vacancies' 0.5 eV; it binds localised holes less deeply than our study in r²SCAN, by up to 2 eV in the widest gaps."}, "notes": ["Charges from +2 to −2 were calculated, in a supercell of 147 atoms whose images lie 10.4 Å apart. There, at one mean-value k-point, away from Γ, VASP relaxed 42 defect structures with PBEsol, and then, with r²SCAN, the best at each charge that the defect held. A relaxation stops, often at its first step in the second functional, once it is predicted to gain under 4 meV more in the first or 8 meV in the second, and that gain is counted. One that runs out of steps may have up to 50 meV left. The size correction (after Kumagai and Oba) uses a static permittivity of 14.5 to 18.4 by axis. Of three sites it is on the one that is lowest at a charge of −2, by 0.83 and 1.05 eV in PBEsol. Its other charges were started only there, and on another site its levels may differ. Of the 14 sites that Sr has, only three were calculated.", "Only the nearest neighbours are listed, so longer bonds may be left out.", "In such a compound of Nb, HSE06's gap may be too wide as well as too narrow, and the levels' depths err with it.", "The remaining notes are on the crystal's structure and ground state.", "In a wide-gap oxide of Ti, V, Nb, Ta, Mo or W, the gap in r²SCAN is typically 0 to 15% below the measured edge of absorption, by our tests."], "caution": "Some of these results are doubtful; see the notes after them.", "values": {"host_band_gap_eV": 4.81, "stable_charges": [2, 1, 0, -2], "transition_levels": [{"charges": "+2/+1", "above_valence_band_eV": 0.34, "below_conduction_band_eV": 4.48}, {"charges": "+1/0", "above_valence_band_eV": 0.65, "below_conduction_band_eV": 4.16}, {"charges": "0/-2", "above_valence_band_eV": 1.32, "below_conduction_band_eV": 3.49}]}, "structure": {"cell": {"a": 6.013, "b": 6.001, "c": 24.527, "alpha": 87.3, "beta": 85.2, "gamma": 60.52}, "sites": [["Sr", "1a", 0, 0, 0], ["Sr", "1a", 0.0072, 0.0224, 0.8576], ["Sr", "1a", 0.1555, 1.0636, 0.5353], ["Sr", "1a", 0.2407, 1.0328, 0.3918], ["Sr", "1a", 0.3579, 0.348, 0.7596], ["Sr", "1a", 0.3349, 0.3564, 0.0257], ["Sr", "1a", 0.4938, 0.3772, 0.6133], ["Sr", "1a", 0.5151, 0.3961, 0.4709], ["Sr", "1a", 0.6158, 0.8836, 0.2366], ["Sr", "1a", 0.7125, 0.6611, 0.7815], ["Sr", "1a", 0.658, 0.6844, 0.9207], ["Sr", "1a", 0.7956, 0.7424, 0.6363], ["Sr", "1a", 0.927, 0.6932, 0.376], ["Sr", "1a", 1.003, 0.1423, 0.1579], ["Nb", "1a", 0.1595, 0.9606, 0.697], ["Nb", "1a", 0.3346, 0.3474, 0.8919], ["Nb", "1a", 0.363, 0.5188, 0.1893], ["Nb", "1a", 0.6316, 0.6655, 0.0793], ["Nb", "1a", 0.5966, 0.3721, 0.3118], ["Nb", "1a", 0.8448, 0.7229, 0.5046], ["O", "1a", 0.0381, 0.4478, 0.8468], ["O", "1a", 0.0302, 0.7588, 0.2022], ["O", "1a", 0.1015, 0.632, 0.9435], ["O", "1a", 0.0863, 0.4073, 0.4581], ["O", "1a", 0.1397, 0.6373, 0.5509], ["O", "1a", 0.022, 0.1691, 0.7589], ["O", "1a", 0.3903, 0.1067, 0.677], ["O", "1a", 0.2462, 0.1122, 0.9342], ["O", "1a", 0.3084, 0.6517, 0.109], ["O", "1a", 0.3311, 0.2319, 0.1774], ["O", "1a", 0.3658, 0.6709, 0.2682], ["O", "1a", 0.4194, 0.5853, 0.8442], ["O", "1a", 0.3854, 0.562, 0.3737], ["O", "1a", 0.475, 0.6887, 0.0146], ["O", "1a", 0.4886, 0.6318, 0.6965], ["O", "1a", 0.569, 0.0521, 0.8396], ["O", "1a", 0.5704, 0.7949, 0.4551], ["O", "1a", 0.5851, 1.0643, 0.3311], ["O", "1a", 0.6387, 0.2495, 0.9368], ["O", "1a", 0.6025, 1.025, 0.5502], ["O", "1a", 0.6494, 0.6025, 0.1608], ["O", "1a", 0.6724, 0.2544, 0.2334], ["O", "1a", 0.6738, 0.9506, 0.0676], ["O", "1a", 0.7461, 0.5044, 0.5517], ["O", "1a", 0.9374, 0.353, 0.0646], ["O", "1a", 0.9018, 0.3543, 0.3273], ["O", "1a", 1.008, 0.7375, 0.7187], ["O", "1a", 0.9727, 0.0716, 0.6346], ["O", "1a", 0.9404, 0.9518, 0.456]], "relaxed_in": "r²SCAN", "starting_structure": "a calculated one from the Materials Project"}, "ground_state": {"method": "r²SCAN", "program": "our DFT code", "energy_above_hull_meV_per_atom": 56, "magnetic_order": "none"}, "notes_on_the_results": {"notes": ["The perfect crystal gains by a distortion that a defect or a carrier set off in another calculation, so it is probably unstable at 0 K, and these numbers are for the undistorted form.", "VASP then ran HSE06 on five of the defect's structures and on the perfect cell, with the atoms held. Those are the states that were stable in r²SCAN or might become so, and the hybrid hasn't tested any other charge. The valence-band top is the perfect cell's highest level, moved by r²SCAN's step from its k-point to the true top, and the gap of 4.8 eV is HSE06's by our DFT code.", "As the Fermi level rises through the gap, the defect's charge goes from +2 to +1, then 0, then −2. (+2/+1) lies 0.34 eV above the valence-band top and 4.48 eV below the conduction-band bottom. (+1/0) lies 0.65 eV above the valence-band top and 4.16 eV below the conduction-band bottom. (0/−2) lies 1.32 eV above the valence-band top and 3.49 eV below the conduction-band bottom. It takes more than one electron at once (negative U), and there the charge −1 lies 0.25 eV higher.", "Counting from the valence-band top, the study from r²SCAN's energies, in the same gap, has (+2/+1) at 0.25 eV; (+1/0) at 0.53 eV; (0/−1) unsettled at 1.06 eV; (−1/−2) at 1.38 eV. That study's energy at a charge of −1 isn't plain r²SCAN's, whose self-interaction tends to spread a carrier. The trapped hole's energy is taken from its orbital, as calculated in the same structure without that carrier.", "At a charge of −2, one O atom nearby moves 1.5 Å, and then has 2 Nb at 1.97 to 2.12 Å and 1 Sr at 2.52 Å, while 6 other O atoms move 0.8 to 1.4 Å. At a charge of 0, one O atom nearby moves 2.2 Å, and then has 1 O at 1.51 Å, while 3 other O atoms move 1.2 to 1.9 Å. At a charge of +1, with one unpaired electron and 95% of the atoms' spin on two O, one O atom nearby moves 2.8 Å, into the empty site, and then has 1 O at 1.35 Å, while 4 other O atoms move 1.4 to 2.6 Å. At a charge of +2, one O atom nearby moves 2.4 Å, and then has 2 O at 1.45 to 1.49 Å, while 5 other O atoms move 1.3 to 2.2 Å.", "At a charge of +1, HSE06 leaves a force of 1.7 eV/Å, net of any in the perfect cell, on an atom, so that state might gain up to some tenths of an eV by relaxing. With self-interaction taken out, the study in r²SCAN traps a hole 1.38 eV from the valence-band top, at a charge of −1. Methods can differ by half an eV or more on such a carrier, even on one structure.", "At a charge of +2 and 0 at least one starting structure didn't settle, or rearranged the whole cell, and is left out. At a charge of 0 or above, the vacancy's holes can bond the anions around it in many ways. So further starting structures brought those anions together, or moved one towards the empty site. The most promising new structures, if any, were also relaxed in r²SCAN, and count where it finds them clearly lower. A still lower one isn't ruled out.", "The remaining notes are on the crystal's structure and ground state.", "The crystal's relaxation moved far from the starting structure."]}, "run_times": {"this_property": ["Our DFT code, r²SCAN single point (49 atoms, 16 k-points): 16 s on 16 vCPUs (AMD EPYC).", "Our DFT code, HSE06 single point with band energies (49 atoms, 9 k-points, bands at 6 k-points): 7.7 min on 32 vCPUs (AMD EPYC).", "Our DFT code, r²SCAN single point with band energies (49 atoms, 30 k-points, bands at 4 k-points): 27 s on 16 vCPUs (AMD EPYC).", "Our DFT code, r²SCAN DFPT Γ-point phonons, permittivity and Born charges with their ground state (49 atoms, 16 k-points, further k-points of its own for the field's response): 10 min on 16 vCPUs (AMD EPYC).", "pydefect, finite-size charge corrections, 46 runs: 2 to 7 s each on 4 vCPUs, summing to 2.7 min.", "Its runs, timed or not, include those on the perfect crystal, and the semilocal search for the defect's structures."]}}